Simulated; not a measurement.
{"title": "HF splitting its H–F bond, from starts over HfF₂ and O, on fluorinated monoclinic HfO₂(001), with 7.6 bridging F per nm²", "sort": "a cation's further halogenation", "process": "chemical etching, by neutral molecules or atoms in a vacuum, with no ions, light or solvent", "equation": "*HfF₂ + HF(g) → *HfF₂–F + H (on 1 O)", "notation": "A star marks an atom that is bound to the rest of the solid, a dot a dangling bond, and (g) one molecule or atom in the gas. A cation is written with every halogen that touches it, shared ones included, and without its other anions, so that isn't its valence.", "surface": "fluorinated monoclinic HfO₂(001), with 7.6 bridging F per nm².", "molecules": ["HF, hydrogen fluoride"], "series": [{"series": "A molecule parts over two of the surface's atoms (the proton's relay: none; the surface: fluorinated monoclinic HfO₂(001), with 7.6 bridging F per nm²; the site: 1; the cation's halogens: F₂; the atoms to which its halves are drawn: Hf and O)", "what_changes": "the etchant", "here": "HF"}, {"series": "A molecule parts over two of the surface's atoms (the etchant: HF; the surface: fluorinated monoclinic HfO₂(001), with 7.6 bridging F per nm²; the site: 1; the cation's halogens: F₂; the atoms to which its halves are drawn: Hf and O)", "what_changes": "the proton's relay", "here": "none"}, {"series": "A molecule parts over two of the surface's atoms (the etchant: HF; the proton's relay: none; the cation's halogens: F₂; the atoms to which its halves are drawn: a cation and O)", "what_changes": "the surface and its site", "here": "fluorinated monoclinic HfO₂(001), with 7.6 bridging F per nm²; site 1, Hf and O"}], "method": {"slab": "The slab was cut from the bulk crystal, with 4 trilayers, of which the lowest is held. Water was split on it, at places that were sought with the learned potential PET-MAD and ranked in r²SCAN+rVV10, and each OH was then replaced by F. Its back has the same ending, which is held too. For this record DFT relaxed all but the 28 held atoms of the slab's 104 (Hf₃₂O₅₆F₁₆), in a periodic cell of 10.18 by 10.37 Å at 90° (1.06 nm²) that is 25 Å high.", "dft": "Plane-wave PAW DFT, with a cutoff of 570 eV (around which the plane waves fade out), the Γ point alone, Gaussian smearing of 0.01 eV and a dipole correction. Each gas is one molecule in a box, at the same cutoff. Structures were converged on r²SCAN+rVV10's own forces, to 0.03 eV/Å unless a doubt says otherwise, by our optimiser, in which a learned potential only chooses the next point. Each energy is then a single point with a search for lower electronic states, magnetic ones included. The values in HSE06-D3(BJ), rev-vdW-DF2, RPBE and ωB97M-V are such single points on r²SCAN+rVV10's structures, and not those methods' own minima or saddles. RPBE has no dispersion term, so can put a state that dispersion binds, as it does a large adsorbed molecule, far too high.", "search": "Paths were searched with the potential PET-MAD (PET-MAD-S 1.6, learned from r²SCAN without spin), with D3(BJ) added. From 6 choices of reacting atoms it relaxed 98 poses with the bonds half made, tried to climb from 6 of them to saddles, and drove the bonds from 10 other starts, and found 7 paths, repeats included. The choices were of these sorts: over two bonded atoms; over two atoms that aren't bonded. One of the lowest paths was then tried in DFT. A lower path, or another reaction altogether, may exist. Any barrier between the gas and the path's start wasn't searched for in DFT. Beside those counts, a second search from 26 new starts, with another learned potential, offered DFT two further paths.", "zero_point_terms": "They are harmonic, from the vibrations of 10 atoms at and around the reacting bonds, with all the others held.", "warnings": "The optimiser's points go through the program's interface for dynamics, which can warn of a trajectory's energy whenever the search jumps to an unrelated structure. A real change of electronic state at a given structure shows against its single point, and is then listed as a doubt."}, "known_errors": ["This sort of step hasn't been checked against measurements. Where 17 saddles from the same search were set against experiments, mostly for small molecules on silicon and metals, r²SCAN+rVV10's energy from the gas was off by 0.38 eV on average (70% of their mean size), and too low in 16.", "In a random 44 steps with a whole barrier, a harder search from another seed moved that by a mean 0.04 eV (3%), and lowered no highest saddle by over 0.05 eV, but in two it found only a barrier 0.3 or 0.5 eV (5 or 48%) higher. Of eight with a partial or stray path, it lowered one by 1.05 eV (75% of those barriers' mean). Of 11 with no barrier, it gave a saddle in one. ", "Energies are electronic ones, extrapolated to no smearing, with no zero-point, thermal or entropy terms and no spin–orbit coupling. They hold for this slab and coverage, and the slab's size wasn't varied for this case."], "doubts": ["Some of these results are doubtful; see the notes after them."], "reacting_bonds": {"mechanism_searched": "The molecule's F goes to Hf. Its H is drawn towards O, but may end elsewhere.", "site_and_mechanism": "over two bonded atoms", "bonds_to_form": ["Hf89–F105"], "bonds_to_break": ["F105–H106"], "pairs_that_the_search_drew_together": ["O99–H106"], "bonds_free_to_break_or_stay": ["Hf89–O99"]}, "outcome": "No barrier was found along this path. DFT followed it downhill to the reacted state. It starts 0.20 eV below the reactants apart, with the gas's nearest atom 2.4 Å from one of the surface's.", "values": [{"quantity": "barrier from the path's start to its end", "definition": "No saddle was found, in r²SCAN+rVV10. The other methods didn't test that.", "eV": {"r²SCAN+rVV10": 0.0}}, {"quantity": "reaction energy", "definition": "The energy of the path's end less that of the reactants apart. It's negative where the step releases energy. The product is the minimum in which this path ends, and may not be the lowest.", "eV": {"r²SCAN+rVV10": -1.67, "HSE06-D3(BJ)": -1.54, "rev-vdW-DF2": -1.43, "RPBE": -0.99, "ωB97M-V": -1.66}, "agreement": "The slab's 4 methods with dispersion agree on the sign, and span 0.24 eV, or 14% of r²SCAN+rVV10's value. RPBE, without dispersion, has the same sign as r²SCAN+rVV10.", "zero_point_term_to_add_eV": {"r²SCAN+rVV10": 0.1}}], "notes": ["A separate search over sites and conformers found no product of this equation alone that lies more than 0.05 eV below this path's."], "states": {"about": "All of these are r²SCAN+rVV10's, unless a key names another method. An atom's number is its place in the cell, and a bonded neighbour is any atom within about 1.3 times the sum of the covalent radii, which at a saddle can be a mere contact. Energies count from the surface before the step, with any arriving gas far away. Stiff vibrations are the harmonic ones above 1300 cm⁻¹, of the atoms around the reacting bonds alone. A slab's gap and edges are those of the whole thin slab at its k-points, surface states and underside included, so they aren't the material's own. Where a molecule has no bound empty level, its LUMO is a state of its box. The dipole is the whole cell's, and is positive where its positive end is on top.", "in_order": [{"state": "the surface before the step", "is": "a minimum", "lengths_Å": {"Hf89–O99": 1.92}, "bonded_neighbours_Å": {"Hf89": "O99 1.92, O81 2.03, O77 2.10, O75 2.16, F103 2.09, F94 2.12", "O99": "Hf89 1.92, Hf88 1.96"}, "bader_charges_e": {"Hf89": 2.72, "O99": -1.22}, "gap_eV": {"r²SCAN+rVV10": 4.79, "HSE06-D3(BJ)": 5.96}, "band_edges_from_the_vacuum_eV": {"r²SCAN+rVV10": {"highest_filled": -8.08, "lowest_empty": -3.28}, "HSE06-D3(BJ)": {"highest_filled": -8.86, "lowest_empty": -2.9}}, "dipole_e_Å": 0.01, "angles_deg": {"Hf89–O99–Hf88": 114}}, {"state": "the arriving gas", "is": "a molecule of HF", "lengths_Å": {"F105–H106": 0.92}, "stiff_vibrations_per_cm": [4095], "bonded_neighbours_Å": {"F105": "H106 0.92", "H106": "F105 0.92"}, "bader_charges_e": {"F105": -0.72, "H106": 0.72}, "homo_lumo_gap_eV": {"r²SCAN+rVV10": 9.73, "HSE06-D3(BJ)": 10.74}}, {"state": "the path's start", "is": "no minimum, but the point from which DFT's free relaxation began, as the potential's search placed it", "energy_eV": -0.2, "lengths_Å": {"Hf89–F105": 4.17, "F105–H106": 0.93, "O99–H106": 2.4, "Hf89–O99": 1.94}}, {"state": "the path's end", "is": "a minimum", "energy_eV": -1.67, "lengths_Å": {"Hf89–F105": 1.92, "F105–H106": 2.22, "O99–H106": 0.97, "Hf89–O99": 2.12}, "stiff_vibrations_per_cm": [3782], "bonded_neighbours_Å": {"Hf89": "F105 1.92, F94 2.09, F103 2.11, O81 2.04, O99 2.12, O77 2.22, O75 2.32", "O99": "H106 0.97, Hf88 2.08, Hf89 2.12", "F105": "Hf89 1.92", "H106": "O99 0.97"}, "bader_charges_e": {"Hf89": 2.81, "O99": -1.27, "F105": -0.71, "H106": 0.63, "sum over the atoms from the gas": -0.08}, "gap_eV": {"r²SCAN+rVV10": 4.77, "HSE06-D3(BJ)": 5.94}, "dipole_e_Å": -0.01}]}, "structures": {"about": "Positions in Å of the reacting groups and the atoms that hold them, with the vacuum along +z. The minima and saddles are r²SCAN+rVV10's. The slab is periodic in its plane, so two bonded atoms may be printed a cell apart.", "the path's start": "O75 2.71 1.28 13.67; O77 3.16 -1.25 13.94; O81 5.06 1.66 14.68; Hf88 1.67 2.77 15.03; Hf89 3.71 0.27 15.28; F94 5.37 -0.96 15.76; O99 2.48 1.43 16.23; F103 2.72 -1.19 16.41; F105 3.19 0.94 19.36; H106 2.72 1.16 18.60", "the path's end": "O75 2.67 1.31 13.75; O77 3.21 -1.24 13.98; O81 5.05 1.65 14.63; Hf88 1.60 2.83 14.89; Hf89 3.81 0.27 15.49; F94 5.39 -1.09 15.67; O99 2.18 1.38 16.27; F103 2.67 -1.23 16.43; F105 4.47 0.78 17.22; H106 2.41 1.61 17.18"}, "notes_on_the_results": {"doubts": ["A form in which half of the F have changed places with O is lower by about 0.01 eV for each F."]}, "run_times": ["search for the step's paths with the learned potential PET-MAD and D3(BJ) (106 atoms): 1,575 s on 16 vCPUs (AMD EPYC).", "starts for a second search with the learned potential PET-MAD and D3(BJ) (106 atoms): 343 s on 8 vCPUs (AMD EPYC).", "searches for saddles and their ends with a learned potential, and not DFT (106 atoms): 27 s on one shared H100.", "single points on a second search's paths with the learned potential PET-MAD and D3(BJ) (106 atoms): 134 s on 4 vCPUs (AMD EPYC).", "r²SCAN+rVV10 relaxation, with the learned potential PET-MAD choosing the steps, 3 runs (104 to 106 atoms): 50 to 193 s each on 16 vCPUs (AMD EPYC).", "r²SCAN+rVV10 single point, with a search for lower electronic states, 5 runs (104 to 106 atoms): 121 to 283 s each on 16 vCPUs (AMD EPYC, Intel Xeon).", "r²SCAN+rVV10 relaxation of a molecule in the DFT code, with the learned potential PET-MAD choosing the steps (2 atoms): 11 s on 8 vCPUs (AMD EPYC).", "r²SCAN+rVV10 single point of a molecule in the DFT code, with a search for lower electronic states (2 atoms): 17 s on 8 vCPUs (AMD EPYC).", "r²SCAN+rVV10 search for saddles and their ends in the DFT code, with the learned potential PET-MAD choosing the steps (106 atoms): 503 s on 16 vCPUs (Intel Xeon).", "search for the lowest product with the learned potential PET-MAD and D3(BJ) (106 atoms): 313 s on 16 vCPUs (AMD EPYC).", "rev-vdW-DF2 single point of a molecule in the DFT code, with a search for lower electronic states (2 atoms): 9 s on 8 vCPUs (AMD EPYC).", "RPBE single point of a molecule in the DFT code, with a search for lower electronic states (2 atoms): 6 s on 8 vCPUs (AMD EPYC).", "HSE06-D3(BJ) single point of a molecule in the DFT code, with a search for lower electronic states (2 atoms): 12 s on 8 vCPUs (AMD EPYC).", "ωB97M-V single point of a molecule in the DFT code, with a search for lower electronic states (2 atoms): 30 s on 8 vCPUs (AMD EPYC).", "rev-vdW-DF2 single point, with a search for lower electronic states, 2 runs (104 to 106 atoms): 47 to 73 s each on 16 vCPUs (AMD EPYC, Intel Xeon).", "RPBE single point, with a search for lower electronic states, 2 runs (104 to 106 atoms): 38 to 48 s each on 16 vCPUs (AMD EPYC).", "HSE06-D3(BJ) single point, with a search for lower electronic states, 2 runs (104 to 106 atoms): 16 to 17 s each on one H200.", "ωB97M-V single point, with a search for lower electronic states, 2 runs (104 to 106 atoms): 38 to 48 s each on one H200.", "r²SCAN+rVV10 force constants by finite differences in the DFT code, 2 runs (104 to 106 atoms): 417 to 598 s each on 16 vCPUs (AMD EPYC).", "r²SCAN+rVV10 force constants by finite differences in the DFT code (2 atoms): 25 s on 8 vCPUs (AMD EPYC)."]}